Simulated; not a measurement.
{"material": "Fm-3m Co₂MnSi(111) on P-3m1 TiSe₂(0001)", "family": "joints between two conductors", "design": {"substrate": "TiSe2", "film": "Co2MnSi", "fit": 1}, "method": "One abrupt interface between two stoichiometric slabs in vacuum, at 0 K, with the film strained to the substrate. Indices are on the axes of each space group's standard setting. Each crystal was relaxed beforehand in r²SCAN+rVV10 in VASP. The learned potential PET-MAD ranked its faces and endings, and with D3 chose the arrangement, and but for magnetic metals and some other magnets set the film's thinning and inner displacements and each slab's far face, which DFT holds as they are. r²SCAN+rVV10 in our DFT code (PAW, 480 eV, dipole correction) relaxed up to 6 Å on each side of the interface, and the same atoms of each slab alone, for up to three pairs of endings. The values are those of the pair with the highest work of separation less the cost of its two cuts, which is the potential's less what the bare slabs gain in DFT.", "check_against_measurements": {"summary": "The works were compared with published values for 30 pairs. The 6 pairs of solid elements, whose values rest on estimated surface energies, were 0.27 J/m² off (root mean square), but the 24 of a metal on a carbide, nitride or boride, mostly measured as liquid drops and then raised by 28% (the median by which the solid metals' calculated surface energies exceed their liquids' measured surface tensions), were 1.3 J/m² too high on average, and their differences hardly beat predicting none (1.15 against 1.26 J/m²). The work functions of 41 faces, nearly all of elements, were 0.31 eV off, and 0.11 eV too low on average. Works between other compounds, and the distance, are unchecked. About a fifth of the library was added after this comparison: most of its magnets, ordered alloys and semimetals, every crystal of over 24 atoms, and those with Pr, Nd or a noble gas.", "properties": {"work of separation": {"bar": "missed, with an error in a change of 1.18 J/m², against a bar of 0.45 and 1.44 for predicting no change", "least_change_taken_as_resolved": "1.45 J/m²"}, "contact potential": {"bar": "missed, with an error in a change of 0.41 eV, against a bar of 0.30 and 0.82 for predicting no change", "least_change_taken_as_resolved": "0.45 eV"}}}, "warnings": ["Nothing tests how far the two crystals would react in time, or whether this interface could be grown. Other faces, endings or oxygen contents can give very different values."], "caution": "Some of these results are doubtful; see the notes after them.", "substrate": {"formula": "TiSe2", "space_group": "P-3m1", "lattice_lengths_A": [3.546, 3.546, 6.074], "face": "(0001)", "cells_in_the_ending": 1, "outer_planes_before_relaxing": "Se, Ti at 1.5 Å", "on_the_relaxed_bare_face": "each element's outermost atom lies at a depth of 0.0 Å for Se and 1.5 Å for Ti", "bare_work_function_eV": 5.51}, "film": {"formula": "Co2MnSi", "space_group": "Fm-3m", "lattice_lengths_A": [5.573, 5.573, 5.573], "face": "(111)", "cells_in_the_ending": 1, "outer_planes_before_relaxing": "Co, Mn at 0.8 Å, Co at 1.6 Å, Si at 2.4 Å", "on_the_relaxed_bare_face": "each element's outermost atom lies at a depth of 0.0 Å for Co, 0.7 Å for Mn and 2.3 Å for Si", "note": "The lattice lengths are the unstrained crystal's, and the bare levels the strained film's.", "bare_work_function_eV": 4.19}, "fit": "3 cells of Co₂MnSi(111) on 4 of TiSe₂(0001), with [11-2] along [11-20], in 43.6 Å² and 72 atoms; the film is strained by +3.9% and +3.9% in the plane and −4.3% along its normal", "values": {"work_of_separation_J_per_m2": 1.96, "shortest_distance_across_A": 2.26, "contact_potential_eV": -1.32}, "standard_errors": {}, "definitions": {"work_of_separation_J_per_m2": "The energy to part the interface into two relaxed slabs, with the film still strained.", "shortest_distance_across_A": "The shortest distance between an atom of the substrate and one of the film.", "contact_potential_eV": "The film's work function less the substrate's, on the bare faces that join."}, "search": ["the learned potential PET-MAD, with D3's dispersion, relaxed 30 placings of 3 pairs of endings, and has a work of separation of 1.83 J/m² for this one", "TiSe₂ ends, before relaxing and in one cell of its face, in Se, Ti at 1.5 Å", "Co₂MnSi ends, before relaxing and in one cell of its face, in Co, Mn at 0.8 Å, Co at 1.6 Å, Si at 2.4 Å", "the potential has no spin, and was given Ni in place of Co", "in the search, ferromagnetic Co₂MnSi kept its bulk's structure throughout"], "other_endings": ["in the same DFT with Co₂MnSi ending in Mn, Co at 0.8 Å, Si at 1.6 Å, Co at 2.4 Å, which ranks 0.28 J/m² behind: contact potential −1.34 eV and work of separation 1.68 J/m², with a bare work function of 4.17 eV for Co₂MnSi and Mn–Se nearest across (its joined cell's furthest atom, of Mn, moved 0.37 Å)", "in the same DFT with Co₂MnSi ending in Si, Co at 0.8 Å, Mn at 1.6 Å, Co at 2.4 Å, which ranks 1.15 J/m² behind: contact potential −0.16 eV and work of separation 0.66 J/m², with a bare work function of 5.35 eV for Co₂MnSi and Si–Se nearest across (its joined cell's furthest atom, of Mn, moved 0.25 Å)"], "bonding": "shortest distance across 2.26 Å (Co–Se, the film's atom first); contacts within 1.17 times their covalent radii and 0.7 Å of both atoms' shortest: Co–Se 16.1 per nm² at 2.26–2.56 Å, Mn–Se 6.9 per nm² at 2.55–2.60 Å, Co–Ti 2.3 per nm² at 3.08 Å", "structure": {"cell_A": [[7.092, 0.0, 0.0], [-3.546, 6.142, 0.0], [0.0, 0.0, 35.84]], "symbols": "Se Ti Se Se Ti Se Se Ti Se Se Ti Se Se Ti Se Se Ti Se Se Ti Se Se Ti Se Si Co Mn Co Si Co Mn Co Si Co Mn Co Si Co Mn Co Si Co Mn Co Si Co Mn Co Si Co Mn Co Si Co Mn Co Si Co Mn Co Si Co Mn Co Si Co Mn Co Si Co Mn Co", "substrate_atoms": 24, "positions_from_the_learned_potential_A": [[1.77, 1.02, 6.8], [3.54, 6.13, 8.32], [-0.0, 2.05, 9.84], [1.75, 1.01, 12.63], [0.08, 0.07, 14.25], [0.11, 2.13, 16.01], [-0.0, 4.09, 6.8], [5.31, 3.06, 8.32], [-1.78, 5.12, 9.84], [0.02, 4.06, 12.8], [-1.73, 3.1, 14.28], [-1.83, 5.15, 15.97], [5.32, 1.02, 6.8], [-0.01, 6.13, 8.32], [3.54, 2.05, 9.84], [5.33, 1.07, 12.79], [3.46, 0.07, 14.18], [3.67, 1.96, 15.96], [3.54, 4.09, 6.8], [1.76, 3.06, 8.32], [1.77, 5.12, 9.84], [3.61, 4.09, 12.8], [1.87, 2.91, 14.25], [1.72, 5.08, 15.41], [-1.57, 3.22, 29.04], [-0.39, 1.17, 28.27], [0.79, 3.22, 27.5], [-1.57, 3.22, 26.73], [-0.39, 1.17, 25.96], [0.79, 3.22, 25.19], [-1.57, 3.22, 24.42], [-0.39, 1.17, 23.65], [0.79, 3.22, 22.88], [-1.57, 3.22, 22.11], [-0.39, 1.17, 21.34], [0.79, 3.22, 20.57], [-1.57, 3.22, 19.8], [-0.39, 1.17, 19.03], [0.79, 3.22, 18.26], [-1.57, 3.22, 17.49], [1.97, 5.27, 29.04], [3.15, 3.22, 28.27], [-2.76, 5.27, 27.5], [1.97, 5.27, 26.73], [3.15, 3.22, 25.96], [-2.76, 5.27, 25.19], [1.97, 5.27, 24.42], [3.15, 3.22, 23.65], [-2.76, 5.27, 22.88], [1.97, 5.27, 22.11], [3.15, 3.22, 21.34], [-2.76, 5.27, 20.57], [1.97, 5.27, 19.8], [3.15, 3.22, 19.03], [-2.76, 5.27, 18.26], [1.97, 5.27, 17.49], [1.97, 1.17, 29.04], [-0.39, 5.27, 28.27], [4.34, 1.17, 27.5], [1.97, 1.17, 26.73], [-0.39, 5.27, 25.96], [4.34, 1.17, 25.19], [1.97, 1.17, 24.42], [-0.39, 5.27, 23.65], [4.34, 1.17, 22.88], [1.97, 1.17, 22.11], [-0.39, 5.27, 21.34], [4.34, 1.17, 20.57], [1.97, 1.17, 19.8], [-0.39, 5.27, 19.03], [4.34, 1.17, 18.26], [1.97, 1.17, 17.49]], "relaxed_positions_A": [[1.77, 1.02, 6.8], [3.54, 6.13, 8.32], [-0.0, 2.05, 9.84], [1.74, 1.03, 12.87], [-0.03, 0.0, 14.33], [0.02, 2.08, 16.01], [-0.0, 4.09, 6.8], [5.31, 3.06, 8.32], [-1.78, 5.12, 9.84], [-0.04, 4.09, 12.86], [-1.79, 3.07, 14.37], [-1.84, 5.13, 16.01], [5.32, 1.02, 6.8], [-0.01, 6.13, 8.32], [3.54, 2.05, 9.84], [5.29, 1.04, 12.86], [3.51, 0.01, 14.32], [3.55, 2.01, 16.01], [3.54, 4.09, 6.8], [1.76, 3.06, 8.32], [1.77, 5.12, 9.84], [3.54, 4.1, 12.87], [1.74, 3.08, 14.33], [1.71, 5.12, 15.81], [-1.74, 3.08, 29.36], [-0.56, 1.03, 28.59], [0.62, 3.08, 27.82], [-1.74, 3.08, 27.05], [-0.56, 1.03, 26.28], [0.62, 3.08, 25.51], [-1.74, 3.08, 24.74], [-0.56, 1.03, 23.97], [0.62, 3.08, 23.2], [-1.74, 3.08, 22.33], [-0.56, 1.03, 21.57], [0.62, 3.05, 20.8], [-1.73, 3.08, 19.94], [-0.63, 0.89, 19.15], [0.53, 2.94, 18.41], [-1.75, 3.07, 17.45], [1.8, 5.13, 29.36], [2.99, 3.08, 28.59], [-2.92, 5.13, 27.82], [1.8, 5.13, 27.05], [2.99, 3.08, 26.28], [-2.92, 5.13, 25.51], [1.8, 5.13, 24.74], [2.99, 3.08, 23.97], [-2.92, 5.13, 23.2], [1.81, 5.13, 22.43], [2.99, 3.08, 21.57], [-2.9, 5.13, 20.8], [1.76, 5.12, 20.24], [2.92, 3.23, 19.16], [-2.64, 5.13, 18.43], [2.02, 5.14, 18.05], [1.8, 1.03, 29.36], [-0.56, 5.13, 28.59], [4.17, 1.03, 27.82], [1.8, 1.03, 27.05], [-0.56, 5.13, 26.28], [4.17, 1.03, 25.51], [1.8, 1.03, 24.74], [-0.56, 5.13, 23.97], [4.17, 1.03, 23.2], [1.81, 1.04, 22.33], [-0.56, 5.13, 21.57], [4.16, 1.06, 20.8], [1.82, 1.04, 19.96], [-0.39, 5.13, 19.18], [4.07, 1.19, 18.41], [1.8, 1.05, 17.53]], "largest_force_eV_per_A": 0.076}, "notes_on_the_results": {"warnings": ["TiSe₂ has few states at its Fermi level, which its faces, strain or doping can therefore move, and it's calculated without spin–orbit coupling."]}, "run_times": ["structure search with the learned potential PET-MAD and D3 (72 atoms): 119 s on 16 vCPUs (AMD EPYC).", "r²SCAN+rVV10 relaxation of a slab in our DFT code, 2 runs (72 atoms): 3,178 to 3,670 s each on 16 vCPUs (AMD EPYC).", "r²SCAN+rVV10 single point of a slab in our DFT code, 3 runs (72 atoms): 450 to 1,344 s each on 60 vCPUs (AMD EPYC, Intel Xeon).", "r²SCAN+rVV10 relaxation of a slab in our DFT code, 8 runs (24 to 72 atoms): 52 to 3,816 s each on 16 vCPUs (AMD EPYC, Intel Xeon).", "r²SCAN+rVV10 single point of a slab in our DFT code, 4 runs (24 to 48 atoms): 58 to 767 s each on 16 vCPUs (AMD EPYC)."]}